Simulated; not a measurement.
{"formula": "V4O3F9", "space_group": "P1", "property": "magnetic ground state among collinear orders", "method": {"name": "r²SCAN+U (U = 1 eV on V)", "program": "dft", "known_error": "On oxides and halides with a U in our tests, it told rightly whether a magnet has a net moment or is an antiferromagnet in 158 of 184, missed measured ordered moments by 0.3 μB on average, and gave an order to 10 of 11 that really have none. Its competing phases and elements may have used any of our builds. Put on one zero, their energies agreed within 0.13 meV per atom in nine of ten, but about one magnetic run in fifty ended in another state."}, "notes": ["The moments are spins alone, and a site's is that within a sphere whose radius is about 0.4 of its atom's shortest bond.", "A label such as V1 counts that element's sites, in the structure's order.", "In our tests on five chlorides and bromides, the gap in r²SCAN with a U was up to 1.5 eV too narrow. We have tested no fluoride, whose gap may be several eV too narrow."], "caution": "Some of these results are doubtful; see the notes after them.", "values": {"magnetic_order": "ferromagnetic", "kind_of_order_is_decided_in_this_method": false, "net_moment_μB_per_formula_unit": 5.0, "magnetisation_T": 0.29, "site_moments_μB": {"V1": 1.38, "V2": 0.85, "V3": 0.83, "V4": 0.83, "O1": -0.17, "O2": -0.15, "O3": -0.18}, "list_of_orders": [{"order": "parallel spins", "energy_meV_per_magnetic_atom": 0}, {"order": "spins opposed in none of the V3–V4 pairs at 3.46 Å, none of the V1–V4 pairs at 3.53 Å, none of the V1–V2 pairs at 3.53 Å, all of the V3–V4 pairs at 3.66 Å, none of the V2–V3 pairs at 3.71 Å and none of the V1–V4 pairs at 3.75 Å", "energy_meV_per_magnetic_atom": 0.7}, {"order": "spins opposed in none of the V3–V4 pairs at 3.46 Å, none of the V1–V4 pairs at 3.53 Å, none of the V1–V2 pairs at 3.53 Å, none of the V3–V4 pairs at 3.66 Å, all of the V2–V3 pairs at 3.71 Å and none of the V1–V4 pairs at 3.75 Å", "energy_meV_per_magnetic_atom": 0.7}, {"order": "spins opposed in none of the V3–V4 pairs at 3.46 Å, none of the V1–V4 pairs at 3.53 Å, none of the V1–V2 pairs at 3.53 Å, all of the V3–V4 pairs at 3.66 Å, all of the V2–V3 pairs at 3.71 Å and all of the V1–V4 pairs at 3.75 Å", "energy_meV_per_magnetic_atom": 1.5}, {"order": "spins opposed in all of the V3–V4 pairs at 3.46 Å, all of the V1–V4 pairs at 3.53 Å, all of the V1–V2 pairs at 3.53 Å, all of the V3–V4 pairs at 3.66 Å, all of the V2–V3 pairs at 3.71 Å and all of the V1–V4 pairs at 3.75 Å", "energy_meV_per_magnetic_atom": 69}]}, "structure": {"cell": {"a": 5.137, "b": 5.284, "c": 8.927, "alpha": 73.42, "beta": 89.51, "gamma": 61.31}, "sites": [["V", "1a", 0, 0, 0], ["V", "1a", 0.2362, 0.4783, 0.7511], ["V", "1a", 0.4998, 0.9803, 0.4892], ["V", "1a", 0.7612, 0.5252, 0.2491], ["O", "1a", 0.096, 0.2627, 0.834], ["O", "1a", 0.5383, 0.7654, 0.3791], ["O", "1a", 0.9044, 0.7379, 0.1642], ["F", "1a", 0.0297, 0.7693, 0.865], ["F", "1a", 0.0707, 0.253, 0.431], ["F", "1a", 0.4188, 0.7372, 0.0796], ["F", "1a", 0.4242, 0.7473, 0.6732], ["F", "1a", 0.4706, 0.2476, 0.6206], ["F", "1a", 0.5693, 0.2688, 0.3318], ["F", "1a", 0.583, 0.263, 0.919], ["F", "1a", 0.9269, 0.7613, 0.5723], ["F", "1a", 0.9717, 0.2263, 0.1383]], "relaxed_in": "r²SCAN+U (U = 1 eV on V)", "starting_structure": "a calculated one from the Alexandria database"}, "ground_state": {"method": "r²SCAN+U", "program": "dft", "energy_above_hull_meV_per_atom": 1}, "notes_on_the_results": {"notes": ["By their coarse meshes of k-points, the list's energies can be several meV off.", "The magnetic order is undecided, since the lowest states are too close to rank with confidence. The values are for one of them. The pairs that O or F bridges at over 140° are V–O–V at 3.46 Å (152°) and 3.53 Å (160°); and V–F–V at 3.66 to 3.85 Å (142 to 156°).", "This is the lowest state found from 38 collinear starts. The list's distances and energies, per V, are from rougher runs with fewer k-points, on the structure relaxed from parallel spins. An order that turns over less often, as with two layers up and two down, or unevenly, as with one spin in four, lies closer to parallel spins, at +0.7 meV per V in the rougher runs, but isn't counted as the best other state. At least one more order whose period is longer than the shortest in its direction lies closer too, and isn't counted either. In the rougher runs, an opposed order at +2.9 meV per V has a gap in r²SCAN+U that is 0.23 eV wider than parallel spins'. The list leaves out further states, from +0.8 up.", "The electrons with a U may settle in several states, and this is the lowest that a search found in this cell."]}}